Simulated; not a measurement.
{"formula": "ZnO", "space_group": "P6_3mc", "property": "point defect", "of": {"defect": "Ti on Zn's site"}, "method": {"name": "HSE06 supercell at one k-point, with the atoms relaxed from where r²SCAN left them after a search in PBEsol, and corrected for its size, with r²SCAN's changes of energy in a larger supercell of 140 atoms", "program": "VASP 6.6.1, with our DFT code for the band gap and the permittivities, and pydefect 0.10.1 for the correction", "known_error": "This sort of defect wasn't checked systematically, but donors' levels deeper than 0.1 eV were 0.3 eV from measured ones on average, and anion vacancies' 0.5 eV; those tests had no larger supercell and no relaxation in the hybrid. This method failed a later check on 3d metals on a host atom's site, though it would have passed without the cases in Ge. It missed 10 of 29 measured levels, and we allowed at most a fifth. With each missed one put at a band edge, it was off by 22% of the gap on average, and a guess of mid-gap by 22%. That leaves out 16 more, which it hadn't settled or hadn't been run for. Of the 14 in hosts other than Ge it missed 1, and was off by 9%, against that guess's 22%."}, "notes": ["Charges from +2 to 0 were calculated, in a supercell of 72 atoms whose images lie 9.7 Å apart. There, at one mean-value k-point, away from Γ, VASP relaxed eight defect structures with PBEsol, and then, with r²SCAN, the best at each charge that the defect held. A relaxation stops, often at its first step in the second functional, once it is predicted to gain under 4 meV more in the first or 8 meV in the second, and that gain is counted. One that runs out of steps may have up to 50 meV left. The size correction (after Kumagai and Oba) uses a static permittivity of 8.8 to 9.7 by axis.", "Only the nearest neighbours are listed, so longer bonds may be left out.", "The remaining notes are on the crystal's structure and ground state.", "The gap of an oxide of Zn, Cd, In or tetravalent Sn in r²SCAN is often half the real one."], "caution": "Some of these results are doubtful; see the notes after them.", "structure": {"cell": {"a": 3.235, "c": 5.212}, "sites": [["Zn", "2b", "1/3", "2/3", 0], ["O", "2b", "1/3", "2/3", 0.3795]], "relaxed_in": "r²SCAN", "starting_structure": "a measured one from the Crystallography Open Database"}, "values": {"host_band_gap_eV": 2.53, "stable_charges": [2, 1, 0], "further_charges_may_be_stable": true, "transition_levels": [{"charges": "+2/+1", "above_valence_band_eV": 2.4, "below_conduction_band_eV": 0.13, "kind": "shallow donor"}, {"charges": "+1/0", "above_valence_band_eV": 2.49, "below_conduction_band_eV": 0.03, "kind": "shallow donor"}]}, "ground_state": {"method": "r²SCAN", "program": "our DFT code", "energy_above_hull_meV_per_atom": 0, "magnetic_order": "none"}, "notes_on_the_results": {"notes": ["VASP then relaxed the perfect cell and three of the defect's structures in HSE06, on the same lattice. The perfect cell's atoms hardly moved. The valence-band top is the perfect cell's highest level, moved by r²SCAN's step from its k-point to the true top, and the gap of 2.5 eV is HSE06's by our DFT code.", "With r²SCAN, VASP also relaxed the states that are stable or nearly so in a larger supercell, of 140 atoms whose images lie 12.4 Å apart, and corrected them likewise. That changed their energies by −0.04 eV at +2 and +0.02 eV at +1. HSE06 wasn't run in that cell, and its energies at those charges are given the same changes.", "As the Fermi level rises through the gap, the defect's charge goes from +2 to +1, then 0. (+2/+1) is shallow: no deeper state of its electron was found, and a hydrogen-like model with a calculated band mass of 0.2 free-electron masses binds it by roughly 0.13 eV. (+1/0) is shallow: no deeper state of its electron was found, and a hydrogen-like model with a calculated band mass of 0.2 free-electron masses binds it by roughly 0.034 eV. No negative state was found to be stable in the gap.", "Counting from the valence-band top, the study from r²SCAN's energies, in the same gap, has (+2/+1) shallow, about 0.13 eV from the conduction-band bottom by a hydrogen-like model; (+1/0) shallow, about 0.034 eV from the conduction-band bottom by a hydrogen-like model.", "At a charge of +2, it has 4 O at 1.83 Å, where Zn had 4 O at 1.97 Å.", "The defect's own relaxation in HSE06 gained 0.02 eV at +2 and 0.03 eV at +1.", "Where Ti has a partly filled d or f shell, its levels are less sure, since its starting structures and spins are r²SCAN's, and a hybrid too can misplace such a shell. No run was made at a negative charge, since the search stops where PBEsol shows no level of the defect's own for more electrons, so such a state isn't ruled out.", "A shallow level's depth isn't the hybrid's own, since the model takes its mass and permittivity from the study in r²SCAN. HSE06 often makes so wide a gap too narrow, by a few tenths of an eV or, in the widest, by over 2 eV, so levels may lie further from one edge or both than is given, and one just inside the true gap may be missed."]}, "run_times": {"this_property": ["Our DFT code, r²SCAN single point (4 atoms, 245 k-points): 4 s on 4 vCPUs (Intel Xeon Platinum 8488C).", "Our DFT code, HSE06 single point with band energies (4 atoms, 405 k-points, bands at 1 k-point): 16 s on 16 vCPUs (AMD EPYC).", "Our DFT code, r²SCAN single point with band energies (4 atoms, 486 k-points, bands at 4 k-points): 6 s on 4 vCPUs (Intel Xeon Platinum 8488C).", "Our DFT code, r²SCAN DFPT Γ-point phonons, permittivity and Born charges with their ground state (4 atoms, 600 k-points, 600-point k-mesh for the density and further k-points of its own for the field's response): 44 s on 4 vCPUs (Intel Xeon).", "pydefect, finite-size charge corrections, 12 runs: 2 to 3 s each on 4 vCPUs, summing to 25 s.", "Its runs, timed or not, include those on the perfect crystal, and the semilocal search for the defect's structures."]}}